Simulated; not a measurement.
{"formula": "MnTiS4", "space_group": "P2/m", "property": "band gap", "method": {"name": "HSE06, without phonons or spin–orbit coupling", "program": "dft", "known_error": "In our tests on 44 magnetic insulators of 3d metals, HSE06 missed the measured gap, mostly an edge of absorption, by 0.7 eV on average, and was usually too wide."}, "notes": ["Whether the gap is direct is judged in the zone of the magnetic cell, which is twice as large as the crystal's primitive cell and folds its bands.", "HSE06 can hold up moments and open a false gap in a compound that is really a metal, as many with one d electron or a mixed valence are.", "The remaining notes are on the crystal's structure and ground state.", "r²SCAN+rVV10 can choose the wrong magnetic order, or give one to a crystal that really has none."], "caution": "The crystal's structure or ground state is in some doubt; see the notes after the results.", "structure": {"cell": {"a": 5.798, "b": 3.379, "c": 5.728, "beta": 90.51}, "sites": [["Mn", "1a", 0, 0, 0], ["Ti", "1e", 0.5, 0.5, 0], ["S", "2m", 0.3246, 0, 0.7556], ["S", "2n", 0.1581, 0.5, 0.2361]], "relaxed_in": "r²SCAN+rVV10", "starting_structure": "a calculated one from the Alexandria database"}, "values": {"band_gap_eV": 0.53, "gap_type": "indirect", "least_direct_gap_eV": 0.79}, "ground_state": {"method": "r²SCAN+rVV10", "program": "dft", "energy_above_hull_meV_per_atom": 26, "band_gap_eV": 0.19, "magnetic_order": "antiferromagnetic"}, "notes_on_the_results": {"notes": ["The remaining notes are on the crystal's structure and ground state.", "Calculated moments can open a gap as narrow as this crystal's in one that is really a metal, as r²SCAN's do in TaSe₂, though a real gap may also be wider."]}, "run_times": {"this_property": ["HSE06 single point with band energies, 3 runs (12 atoms, 36 k-points, spin-polarised): from 32 s to 38 s (both of those: bands at 9 k-points) on 16 vCPUs (AMD EPYC), summing to 1.7 min.", "PBEsol+U single point, 6 runs (12 atoms, 12 k-points, spin-polarised): 5 to 9 s each on 4 vCPUs (Intel Xeon), summing to 44 s.", "PBEsol+U search for the lowest filling of the orbitals (12 atoms, 12 k-points, spin-polarised, light settings): 5 s on 4 vCPUs (Intel Xeon).", "Together these used 31 vCPU-minutes."]}}